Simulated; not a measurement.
{"formula": "Ac2Pu2O7", "space_group": "Fd-3m", "property": "magnetic ground state among collinear orders", "method": {"name": "r²SCAN+U (U = 1 eV on Pu)", "program": "dft", "known_error": "Our tests don't give its error for the magnetic order of a compound of Np or Pu, and it can choose the wrong order, or give one to a crystal that really has none."}, "notes": ["The moments are spins alone, and a site's is that within a sphere whose radius is about 0.4 of its atom's shortest bond.", "A label such as O2 counts that element's sites, in the structure's order.", "The values with spin–orbit coupling rest on a further run, with no atom moved and the spins started along c. All the others leave it out. A small change in an actinide's spin doesn't show that the coupling matters little.", "The moments on plutonium are the spins alone, without the orbital moment, which opposes the spin and is usually as large or larger. The real moments on plutonium, and their order, may be quite different, or they may vanish.", "With spin–orbit coupling a gap in r²SCAN+U is usually too narrow, so it needn't be nearer the real one than the gap without."], "caution": "Some of these results are doubtful; see the notes after them.", "values": {"magnetic_order": "ferromagnetic", "kind_of_order_is_decided_in_this_method": true, "net_moment_μB_per_formula_unit": 8.0, "magnetisation_T": 0.51, "site_moments_μB": {"Pu": 3.59, "O2": -0.04}, "with_spin_orbit": {"sizes_of_spin_moments_μB": {"Pu": 3.41}, "net_spin_moment_μB_per_formula_unit": 7.68}, "without_it_on_the_same_k_points": {"sizes_of_spin_moments_μB": {"Pu": 3.59}, "net_spin_moment_μB_per_formula_unit": 8.0}, "list_of_orders": [{"order": "parallel spins", "energy_meV_per_magnetic_atom": 0}, {"order": "spins opposed in 1/4 of the Pu–Pu pairs at 4.02 Å and half at 6.96 Å", "energy_meV_per_magnetic_atom": 4.9}, {"order": "spins opposed in 1/3 of the Pu–Pu pairs at 4.02 Å and 2/3 at 6.96 Å", "energy_meV_per_magnetic_atom": 6.1}, {"order": "spins opposed in 2/3 of the Pu–Pu pairs at 4.02 Å and 2/3 at 6.96 Å", "energy_meV_per_magnetic_atom": 11.3}]}, "structure": {"origin_choice": 2, "cell": {"a": 11.361}, "sites": [["Ac", "16c", 0, 0, 0], ["Pu", "16d", 0.5, 0.5, 0.5], ["O", "8a", 0.125, 0.125, 0.125], ["O", "48f", 0.4121, 0.125, 0.125]], "relaxed_in": "r²SCAN+U (U = 1 eV on Pu)", "starting_structure": "a calculated one from the Alexandria database"}, "ground_state": {"method": "r²SCAN+U", "program": "dft", "energy_above_hull_meV_per_atom": 0}, "notes_on_the_results": {"notes": ["By their coarse meshes of k-points, the list's energies can be several meV off.", "This is the lowest state found from eight collinear starts. The list's distances and energies, per Pu, are from rougher runs with fewer k-points, on the structure relaxed from parallel spins. With the two compared states relaxed and with the full k-points, the best other state lies 4.4 meV per Pu higher. The list leaves out further states, from +11.3 up.", "An order of the f orbitals shifts atoms by up to 0.03 Å, which is averaged out in the structure that is given.", "The electrons with a U may settle in several states, and this is the lowest that a search found in this cell. The orbitals with a U have less symmetry than the starting structure, and the atoms were free to follow."]}}